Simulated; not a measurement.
{"formula": "AgGa4Al7", "space_group": "P-3m1", "property": "relaxed structure and formation energy", "method": {"name": "r²SCAN", "program": "dft", "known_error": "On alloys and other crystals with few anions or none in our tests, it missed measured formation enthalpies by 0.05 eV per atom and volumes by 1.5% on average. Its competing phases and elements may have used any of our builds. Put on one zero, their energies agreed within 0.13 meV per atom in nine of ten, but about one magnetic run in fifty ended in another state."}, "notes": ["A learned potential took the relaxation's first steps, and DFT finished it. No distortion of lower symmetry was looked for, except any that an order of spins or orbitals brings, so the crystal may be unstable against one.", "The hull is built from a list of measured and predicted phases of these elements, in the same method. Most of those were relaxed by a learned potential and then loosely by DFT, which in a few left the potential's cell as it was.", "In our tests the cohesive energies of 22 transition metals missed by 0.4 eV per atom on average, and a compound carries its elements' errors in proportion.", "The states at the Fermi level are averaged over about 0.1 eV.", "A label such as Ga1 counts that element's sites, in the structure's order.", "The formation energy is relative to fcc Ag, α-Ga and fcc Al.", "Our list of phases has no other structure of this formula, so none was compared."], "values": {"formation_energy_eV_per_atom": 0.06, "energy_above_hull_meV_per_atom": 67, "cohesive_energy_eV_per_atom": 3.22, "band_gap_eV": 0.0, "states_at_fermi_level_per_eV_per_atom": 0.37, "unenhanced_sommerfeld_coefficient_mJ_per_K2_per_mol_of_atoms": 0.87, "density_g_per_cm3": 4.85, "volume_Å3_per_atom": 16.41, "magnetic_order": "none", "dimensions_of_bonding": 3, "is_polar": false, "nearest_neighbours_Å": {"Ag–Al": 2.81, "Al–Al": 2.81, "Ga–Al": 2.82}, "neighbours": {"Ag": "6 Al at 2.81 Å and 6 Ag at 2.88 Å [cuboctahedron]", "Ga1 and Ga2": "6 Al at 2.82 to 2.84 Å and 6 Ga at 2.88 Å [cuboctahedron]", "Al1": "6 Ga at 2.84 Å and 6 Al at 2.88 Å [cuboctahedron]", "Al2 and Al3": "9 Al at 2.81 to 2.88 Å and 3 Ga at 2.82 to 2.84 Å [cuboctahedron]", "Al4": "3 Ag at 2.81 Å, 3 Ga at 2.82 Å and 6 Al at 2.88 Å [cuboctahedron]"}, "lowest_mixture_of_other_formulas": [{"formula": "Al", "share_of_atoms": 0.5}, {"formula": "Ga", "share_of_atoms": 0.333}, {"formula": "AgAl", "space_group": "Pmmn", "share_of_atoms": 0.167, "formation_energy_eV_per_atom": -0.043, "structure_is_from": "Alexandria"}], "energy_above_that_mixture_meV_per_atom": 67}, "structure": {"cell": {"a": 2.884, "c": 27.327}, "sites": [["Ag", "1a", 0, 0, 0], ["Ga", "2d", "1/3", "2/3", 0.1658], ["Ga", "2d", "1/3", "2/3", 0.4158], ["Al", "1b", 0, 0, 0.5], ["Al", "2c", 0, 0, 0.2492], ["Al", "2d", "1/3", "2/3", 0.6682], ["Al", "2d", "1/3", "2/3", 0.9174]], "relaxed_in": "r²SCAN", "before_relaxation": {"source": "a calculated one from the Alexandria database", "space_group": "P-3m1", "cell": {"a": 3.015, "c": 26.261}, "sites": [["Ag", "1a", 0, 0, 0], ["Ga", "2d", "1/3", "2/3", 0.1649], ["Ga", "2d", "1/3", "2/3", 0.415], ["Al", "1b", 0, 0, 0.5], ["Al", "2c", 0, 0, 0.2471], ["Al", "2d", "1/3", "2/3", 0.6691], ["Al", "2d", "1/3", "2/3", 0.9178]]}}, "notes_on_the_results": {"notes": ["No moments survive from a start with parallel spins."]}, "run_times": {"relaxation_and_ground_state": ["The learned potential PET-MAD, first guess at the structure, which DFT may not use (12 atoms): 18 s on 4 vCPUs (AMD EPYC).", "r²SCAN single point, 4 runs (12 atoms): from 11 s (64 k-points, spin-polarised) to 21 s (144 k-points, spin-polarised, light settings) on 4 vCPUs (Intel Xeon), summing to 62 s.", "r²SCAN relaxation, 2 runs (12 atoms): 18 s (576 k-points, 6 steps) and 19 s (225 k-points, 9 steps) on 16 vCPUs (Intel Xeon).", "r²SCAN single point with band energies (12 atoms, 392 k-points, bands at 122 k-points): 6 s on 16 vCPUs (AMD EPYC).", "Together these used 17 vCPU-minutes."]}}